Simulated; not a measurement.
{"property": "capture of carriers at a defect's level", "host": "monoclinic HfO₂", "formula": "HfO2", "space_group": "P2_1/c", "defect": "N on a site of O", "symbol": "N_O", "level": "(+1/0)", "lies_on": "site 2 of O's 2 kinds (3 Hf at a mean 2.08 Å in the crystal)", "series": ["Capture at the levels of N_O in monoclinic HfO₂", "Capture at the (+1/0) level of N_O in monoclinic HfO₂, alone and with a neighbouring defect", "Capture at the (+1/0) level of defects on a site of O in monoclinic HfO₂", "Capture at the (+1/0) level of N on an anion's site, in several hosts"], "method": "Every value is calculated by DFT, and not measured, in our plane-wave PAW DFT code. Each is under its method's name: the screened hybrid HSE06; DD-r²SCAN, which is r²SCAN with a share of 1/ε∞ = 0.22 of unscreened exact exchange; the middle-range hybrid HISS; or plain r²SCAN, whose gap is too narrow. The cell has 144 sites, on r²SCAN's lattice, with one mean-value k-point and smooth cutoffs centred on 510 eV (HSE06 and HISS) and 540 eV (DD-r²SCAN and r²SCAN). Each charge's start came from a search of many sites, shapes and spins in r²SCAN and HSE06, on an earlier build. HSE06 relaxed those starts. To find two states that a downhill path joins, one charge's structure is then given the other charge and relaxed. Each method relaxed both states at those spins, and followed each along the line through the minima, with closed shells kept unpolarised. Lower electronic states were searched for at both minima's structures, and not at the other points. The points take a looser SCF tolerance than the default, which moved a test's energy by under 0.2 meV. Where the carrier leaves its orbital on the defect, the difference of the two curves is extended as a straight line. Levels have Kumagai and Oba's correction (Phys. Rev. B 89, 195205), and count from that method's own band edges. The ions beyond the cell are added, as a second vibration that a point charge displaces, to the relaxation energies, Huang–Rhys factors, light, barriers and cross-sections. Cross-sections follow Alkauskas, Yan and Van de Walle (Phys. Rev. B 90, 075202), on each method's anharmonic curves. All take HSE06's electron–phonon coupling with the bands within 26 meV of the edge, uncorrected for the cell's charge, and a point charge's Sommerfeld factor at HSE06's harmonic mean mass. That analysis is by our own code. There is no spin–orbit coupling, dispersion term, vibrational entropy or narrowing of the gap by vibrations.", "lab_check": {"result": "This kind missed most of the marks that were set before it was compared with measurements. Only its levels passed. The figures are HSE06's, mostly for Si, Ge and GaN, and no gate oxide or silicon nitride was checked.", "levels": "Passed in HSE06 and DD-r²SCAN, and missed in the other two. 55 of 57 were found, and missed by 0.13 eV on average (10% of the gap), and by up to 0.67. DD-r²SCAN's missed by 0.13, HISS's by 0.18 and r²SCAN's by 0.28. Differences within a host missed by 0.14 eV, which is 90% of their mean size, though those over 0.2 eV had the right sign in 93% of pairs. The only three in oxides (Ga₂O₃ and ZnO) were all about 0.4 eV too shallow (34 to 71% of their depth). HSE06's gaps of GaN and AlN are 8% too narrow, and the other hybrids' 5 to 16% too wide. Oxides' gaps may be further off.", "relaxation_energies": "Missed. 20 were too large by 0.17 eV on average (53% of the measured mean), as an offset and not a factor, and the other hybrids' were larger still. In GaN about 0.07 eV of that comes from how the measured ones are defined. Changes within a host were good to 28%, and those over 0.1 eV had the right sign in 96% of pairs. Ten phonon energies were 37% too low, largely as they leave out the ions beyond the cell.", "light": "Missed. All 16 energies were too low, by 0.45 eV on average (17%; DD-r²SCAN's missed by 12% and HISS's by 11%) and by up to 1.3 in ZnO, though changes over 0.2 eV within a host all had the right sign. Ten widths in GaN were within 11% on average, but their order was unreliable.", "cross_sections": "Missed badly. 30 of 44 got a value. The 16 that release under three times their relaxation energy were off by a median factor of 10, and by up to 10⁵. The other 14 were off by a median factor of about 6,000, and by up to 10¹⁰ or more, nearly all too low, as were all 7 at attractive centres.", "barriers": "Missed. The cross-sections' own had a value for only 11, which missed by 0.02 eV on average, or as much as their size. Of the 16 classical barriers on the curves, 8 were under 0.1 eV, and the rest were 0.12 to 2.3 eV. So a high barrier or a small cross-section here doesn't show that the real capture is slow."}, "known_error": "A random sample, of 69 levels of 25 defects, was repeated in HSE06 in a cell about twice as large, at one k-point. In gaps over 2 eV the levels moved by 0.3% of the gap on average, the relaxation energies by 1.5% of their mean and the barriers by 5% of theirs. In narrower gaps those were 1.3%, 7% and 27%, the last mostly in a few cases. Cross-sections typically moved under twofold, but at worst by over 10⁵ (in Ge). By the later, fuller set of those repeats, about one in nine distances between the minima, and one in seven Huang–Rhys factors, moved by 10% or more. Searching 26 crossings in all coordinates changed their barriers by about 20% of their mean, and lowered 5 by over 0.1 eV. In a small cell, VASP's HSE06 repeated 172 sums of the two relaxation energies to 0.3% of their mean in the wider gaps, and to 0.5% in the narrower. In one more it ended in another electronic state, and was 55% higher. A barrier that rests on an extended curve is rough. Searching 61 defects again, with three times the random moves, found a lower state at 7 of their 183 stable charges (4%).", "definitions": "Q is the mass-weighted distance along the straight line from the higher charge's minimum (x = 0) to the lower's (x = 1). A charge's relaxation energy is its energy at the other's structure above its own minimum. Its phonon energy is from the cell's curvature along Q about that minimum, and its Huang–Rhys factor counts the phonons in its relaxation. A barrier on the curves is the least classical energy at which the two states meet, with the carrier at its band's edge. Tunnelling or a crossing off the line can make a real activation energy far lower, and a repulsive centre's field adds to it. Marcus's is (released − λ)²/4λ, for the mean relaxation energy λ, where the two are within twofold. A capture is inverted if it releases more than the final charge's relaxation energy. Light's energies are vertical ones, between the level and that band's edge. They're given where they lie in the gap and both charges keep the carrier on the defect, and don't show that it glows. A width is at half height, for a Gaussian. It takes one vibration along the line for all those in the cell, and so is narrower than they would give wherever soft and stiff ones both take part. A cross-section is for direct capture by many phonons alone, into one final structure, and is the coefficient over √(3kT/m), with the density-of-states mass. It leaves out capture through excited or hydrogen-like states, other vibrations, Auger capture and light, so a real one can be far larger. The carrier is taken to be in its band, though many oxides trap holes by themselves. A host's atom between the sites, with an empty site beside it, has sometimes just swung aside by about 1 Å, with its bonds whole. A small v is a vacancy.", "notes_with_values_in_HSE06_unless_they_name_another_method": ["In this host HSE06 traps a hole with no defect, about 0.11 eV from its band's edge. So a defect binds one only by as much as its level is deeper than that.", "Some of these results are doubtful; see the notes after them."], "band_gap_eV": {"HSE06": 5.72, "DD-r²SCAN": 6.58, "HISS": 6.58, "r²SCAN": 4.59}, "level_above_valence_band_eV": {"HSE06": 1.77, "DD-r²SCAN": 1.94, "HISS": 2.19, "r²SCAN": 0.79}, "distance_between_the_minima_u½Å": {"HSE06": 6.11, "DD-r²SCAN": 6.08, "HISS": 6.09, "r²SCAN": 6.06}, "longest_move_of_an_atom_Å": {"HSE06": 0.85, "DD-r²SCAN": 0.84, "HISS": 0.85, "r²SCAN": 0.84}, "part_of_each_relaxation_energy_from_ions_beyond_the_cell_eV": 0.28, "states": [{"charge": 1, "net_spin_μB": 0, "structure_in_HSE06": "One N lies 0.56 Å from a 3-fold site of O, with 1 O at 1.49 Å and 3 Hf at 2.15 to 2.18 Å. Of the host's other atoms, these have drawn apart: Hf–O from 2.14 to 3.06 Å.", "relaxation_energy_eV": {"HSE06": 2.23, "DD-r²SCAN": 2.24, "HISS": 2.53, "r²SCAN": 1.49}, "phonon_energy_meV": {"HSE06": 68, "DD-r²SCAN": 67, "HISS": 73, "r²SCAN": 61}, "Huang_Rhys_factor": {"HSE06": 32.0, "DD-r²SCAN": 33.0, "HISS": 34.0, "r²SCAN": 23.0}}, {"charge": 0, "net_spin_μB": 1, "structure_in_HSE06": "One N lies on a 3-fold site of O, with 3 Hf at 2.10 to 2.18 Å and 2 O at 2.59 to 2.61 Å.", "relaxation_is_a_rough_one_from_an_extended_curve_in": "HSE06, HISS and r²SCAN", "relaxation_energy_eV": {"HSE06": 4.26, "DD-r²SCAN": 4.33, "HISS": 4.81, "r²SCAN": 4.1}, "phonon_energy_meV": {"HSE06": 36, "DD-r²SCAN": 37, "HISS": 38, "r²SCAN": 35}, "Huang_Rhys_factor": {"HSE06": 110.0, "DD-r²SCAN": 110.0, "HISS": 120.0, "r²SCAN": 110.0}}], "electron_capture": {"reaction": "N_O(+1) + e⁻ → N_O(0)", "centre": "attractive", "energy_released_eV": {"HSE06": 3.95, "DD-r²SCAN": 4.64, "HISS": 4.39, "r²SCAN": 3.79}, "barrier_rests_on_an_extended_curve_in": "HSE06, DD-r²SCAN, HISS and r²SCAN", "barrier_on_the_curves_eV": {"HSE06": 0.01, "DD-r²SCAN": 0.0, "HISS": 0.02, "r²SCAN": 0.01}, "Marcus's_barrier_eV": {"HSE06": 0.04, "DD-r²SCAN": 0.14, "HISS": 0.04}, "emitted_light_eV": {"DD-r²SCAN": 0.31}, "no_cross_section": "No usable electron–phonon coupling was obtained."}, "hole_capture": {"reaction": "N_O(0) + h⁺ → N_O(+1)", "centre": "neutral", "energy_released_eV": {"HSE06": 1.77, "DD-r²SCAN": 1.94, "HISS": 2.19, "r²SCAN": 0.79}, "barrier_on_the_curves_eV": {"DD-r²SCAN": 0.06, "HISS": 0.08}, "Marcus's_barrier_eV": {"HSE06": 0.17, "DD-r²SCAN": 0.14, "HISS": 0.15}, "absorbed_light_that_frees_the_carrier_eV": {"DD-r²SCAN": 6.27}, "no_cross_section": "No usable electron–phonon coupling was obtained."}, "agreement_between_methods": {"the_level_lies": {"in the gap's lower half": "HSE06, DD-r²SCAN, HISS and r²SCAN"}, "the_lower_barrier_on_the_curves_is": {"the electron's": "HSE06, DD-r²SCAN, HISS and r²SCAN"}, "the_electron's_capture_is": {"not inverted": "HSE06, HISS and r²SCAN", "inverted": "DD-r²SCAN"}, "the_hole's_capture_is": {"not inverted": "HSE06, DD-r²SCAN, HISS and r²SCAN"}, "range_of_λ_among_the_hybrids_as_percent_of_its_mean": 13}, "atoms_in_HSE06": {"orbital_that_takes_the_carrier": "By Löwdin's projections at x = 0.5 and one k-point, which can make like atoms differ, it has 56% on N1 (mostly p) and 21% on O1 (mostly p), and 1% on the half of the atoms that is furthest from the defect.", "bonds_and_near_distances_that_change_most_Å_from_+1_to_0": ["O1–N1 1.493 → 2.784", "Hf5–O1 3.059 → 2.153", "O1–Hf1 2.974 → 3.778", "Hf3–O8 2.105 → 2.233", "Hf4–O1 2.177 → 2.052", "Hf5–O9 2.028 → 2.136"], "columns": "atom | place at x = 0, in Å from the defect's middle | move to x = 1, in Å | moments at x = 0 and 1, in μB | Bader charges likewise", "nearest_atoms": ["N1 | 0.00 0.00 0.00 | -0.23 0.33 0.39 | 0.00 0.72 | -0.99 -1.27", "O1 | 0.15 -0.54 -1.39 | 0.03 0.01 -0.84 | 0.00 0.03 | -0.97 -1.35", "Hf1 | -1.44 -1.21 1.04 | -0.04 0.00 0.05 | 0.00 0.04 | 2.75 2.73", "Hf2 | 1.51 1.42 0.58 | 0.02 0.03 0.05 | 0.00 0.03 | 2.73 2.72", "Hf3 | -1.09 1.12 -1.53 | 0.10 -0.12 -0.02 | 0.00 0.03 | 2.71 2.73", "O2 | 0.71 2.11 -1.29 | 0.04 -0.02 0.01 | 0.00 0.00 | -1.36 -1.36", "O3 | -2.59 -0.11 -0.56 | 0.00 -0.03 0.00 | 0.00 0.01 | -1.41 -1.41", "O4 | 2.65 -0.13 -0.56 | -0.10 0.01 0.00 | 0.00 0.01 | -1.39 -1.41", "O5 | 0.23 -2.37 1.42 | 0.05 0.13 -0.07 | 0.00 0.03 | -1.35 -1.35", "O6 | -0.60 -0.38 2.79 | -0.13 -0.17 0.21 | 0.00 0.01 | -1.36 -1.36", "O7 | 0.24 2.82 1.37 | 0.05 0.09 -0.02 | 0.00 0.03 | -1.37 -1.35", "Hf4 | 1.97 -1.63 -1.87 | -0.06 0.03 -0.10 | 0.00 0.00 | 2.77 2.77", "O8 | -2.08 2.52 -0.32 | 0.01 0.00 -0.01 | 0.00 0.01 | -1.40 -1.41", "Hf5 | -0.63 -1.25 -4.26 | 0.06 0.07 0.12 | 0.00 0.00 | 2.75 2.77", "O9 | -1.24 -2.65 -5.59 | 0.02 0.01 0.03 | 0.00 0.00 | -1.39 -1.41"]}, "curves_in_HSE06": {"columns": "x | Q in u½Å | the cell's energy in eV above its own minimum, of N_O(+1) | of N_O(0). Brackets mark a point that the curve leaves out, as one charge's electrons are changing their state there or before it, and a dash one that wasn't obtained.", "points": ["-0.28 | -1.70 | 2.675 | –", "-0.22 | -1.36 | 1.456 | –", "-0.16 | -0.98 | 0.630 | –", "-0.12 | -0.70 | 0.291 | (4.221)", "0.00 | 0.00 | 0.000 | (3.701)", "0.12 | 0.76 | 0.192 | 3.012", "0.25 | 1.53 | 0.582 | 2.181", "0.38 | 2.29 | 1.003 | 1.494", "0.50 | 3.05 | 1.368 | 0.977", "0.62 | 3.82 | 1.631 | 0.583", "0.75 | 4.58 | 1.785 | 0.282", "0.88 | 5.35 | 1.861 | 0.078", "1.00 | 6.11 | 1.944 | 0.000", "1.17 | 7.16 | 2.260 | 0.195", "1.29 | 7.91 | 2.758 | 0.645", "1.41 | 8.63 | 3.591 | 1.450", "1.52 | 9.31 | 4.813 | 2.658"]}, "host_crystal": {"primitive_cell_Å": ["5.1136 0.0000 -0.0068", "0.0000 5.1816 0.0000", "-0.8647 0.0000 5.2237"], "supercell_matrix": [[-1, 2, -1], [1, 2, 1], [2, -1, -1]], "nearest_image_Å": 12.4, "means_over_directions_in_r²SCAN": {"optical_permittivity": 4.55, "static_permittivity": 17.6, "mean_longitudinal_optical_phonon_meV": 83}, "masses_of_one_band_and_valley_in_HSE06": {"electron": {"density_of_states": 1.6, "harmonic_mean": 1.3}, "hole": {"density_of_states": 3.1, "harmonic_mean": 2.7}}}, "notes_on_the_results": {"notes_with_values_in_HSE06_unless_they_name_another_method": ["N_O(+1) is never the lowest charge (a negative U), by at least 0.09 eV: +2 and -1 are equal at 1.73 eV from the valence band's edge, though their lowest states and its own aren't all on one kind of site.", "At the other charge's structure N_O(+1) has a lower electronic state than the one whose values are given: by 0.70 eV in HSE06 (net spin 2 μB), 0.92 eV in DD-r²SCAN (net spin 2 μB), 0.95 eV in HISS (net spin 2 μB) and 0.49 eV in r²SCAN (net spin 2 μB).", "N_O(0) is never the lowest charge (a negative U), by at least 0.13 eV: +2 and -1 are equal at 1.73 eV from the valence band's edge, though their lowest states and its own aren't all on one kind of site.", "In HSE06, DD-r²SCAN, HISS and r²SCAN an atom moves by over 0.6 Å, so one straight vibration describes the change only roughly.", "In DD-r²SCAN the carrier changes its orbital on the defect between the minima. The curves keep to one orbital, so barriers beyond that change are less sure."]}, "run_times": ["HSE06 relaxation and search for lower electronic states in our DFT code, 3 runs (144 atoms): 31 to 46 s each on one H100.", "HSE06 in our DFT code: both charges' relaxations, the points of both curves, and the searches for lower electronic states (144 atoms): 342 s on one H100.", "HSE06 relaxation of the perfect supercell, and band edges in the primitive cell, in our DFT code (144 atoms): 19 s on one H200.", "HSE06 electron–phonon couplings with the band edges in our DFT code (144 atoms): 71 s on one H100.", "DD-r²SCAN in our DFT code: both charges' relaxations, the points of both curves, and the searches for lower electronic states (144 atoms): 387 s on one H100.", "DD-r²SCAN relaxation of the perfect supercell, and band edges in the primitive cell, in our DFT code (144 atoms): 17 s on one H200.", "HISS in our DFT code: both charges' relaxations, the points of both curves, and the searches for lower electronic states (144 atoms): 406 s on one H100.", "HISS relaxation of the perfect supercell, and band edges in the primitive cell, in our DFT code (144 atoms): 49 s on one H200.", "r²SCAN in our DFT code: both charges' relaxations, the points of both curves, and the searches for lower electronic states (144 atoms): 1,919 s on 32 vCPUs (Intel Xeon).", "r²SCAN relaxation of the perfect supercell, and band edges in the primitive cell, in our DFT code (144 atoms): 20 s on 32 vCPUs (AMD EPYC)."]}